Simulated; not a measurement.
{"formula": "C12H22Cl2MgN10O6", "space_group": "P-1", "property": "refractive index and optical absorption", "method": {"name": "r²SCAN+rVV10 by independent particles, moved to HSE06's gap, without excitons, local fields, phonons or spin–orbit coupling", "program": "dft", "known_error": "In our tests on three crystals of molecules or rare-gas atoms the refractive index was 6 to 9% too high, partly because their relaxed cells are denser than the measured ones."}, "notes": ["Local fields, which are strong in a molecule or a molecular ion, would lower the index most along its bonds, and can halve the birefringence, though they hardly changed a carbonate's.", "The onsets rest on HSE06's gap, which is too narrow in such crystals, and leave out excitons, which lower a real edge and so take back much of that error, or reverse it. In our two tests, that gap lay 0.3 and 0.4 eV above the measured edge of absorption.", "Coordinates of k are in the reciprocal axes of the conventional cell.", "The remaining notes are on the crystal's structure and ground state.", "In a crystal of molecules, the gap in r²SCAN+rVV10 was typically 35 to 45% narrower than by G₀W₀ in our tests."], "caution": "The crystal's structure or ground state is in some doubt; see the notes after the results.", "values": {"refractive_index_at_long_wavelengths": 1.71, "electronic_permittivity": 2.92, "refractive_index_at_589_nm": 1.75, "refractive_index_at_589_nm_by_polarisation": {"at 29° from a": 1.5, "at 15° from c": 1.8, "at 52° from b": 1.93}, "birefringence_at_long_wavelengths": 0.373, "birefringence_at_589_nm": 0.428, "abbe_number": 22, "onset_of_direct_absorption_at_1_per_μm_eV": 4.04, "onset_above_band_gap_eV": 0.09, "onset_of_direct_absorption_at_10_per_μm_eV": 4.13, "direct_absorption_at_589_nm_per_μm": 0, "efficiency_of_an_ideal_solar_cell_0.5_μm_thick_by_direct_absorption_percent": 0.0}, "structure": {"cell": {"a": 7.041, "b": 8.486, "c": 9.365, "alpha": 92.97, "beta": 90.9, "gamma": 110.11}, "sites": [["Mg", "1a", 0, 0, 0], ["C", "2i", 0.188, 0.47, 0.3179], ["C", "2i", 0.2314, 0.5002, 0.4631], ["C", "2i", 0.3392, 0.0893, 0.5339], ["C", "2i", 0.3869, 0.6442, 0.5131], ["C", "2i", 0.4523, 0.72, 0.2718], ["C", "2i", 0.5, 0.2429, 0.5831], ["O", "2i", 0.0626, 0.1883, 0.8596], ["O", "2i", 0.2126, 0.9208, 0.9004], ["O", "2i", 0.2313, 0.1661, 0.1363], ["N", "2i", 0.108, 0.8498, 0.533], ["N", "2i", 0.1261, 0.8987, 0.4019], ["N", "2i", 0.2411, 0.967, 0.6182], ["N", "2i", 0.2708, 0.049, 0.3984], ["N", "2i", 0.3, 0.5802, 0.228], ["H", "2i", 0.004, 0.1722, 0.7606], ["H", "2i", 0.0691, 0.3609, 0.2707], ["H", "2i", 0.1306, 0.3087, 0.8802], ["H", "2i", 0.1416, 0.4105, 0.5347], ["H", "2i", 0.2288, 0.9362, 0.796], ["H", "2i", 0.2335, 0.8153, 0.9164], ["H", "2i", 0.258, 0.1318, 0.232], ["H", "2i", 0.2737, 0.5581, 0.1176], ["H", "2i", 0.3642, 0.2276, 0.1017], ["H", "2i", 0.4191, 0.6698, 0.6273], ["H", "2i", 0.468, 0.2011, 0.811], ["Cl", "2i", 0.2992, 0.5796, 0.8988]], "relaxed_in": "r²SCAN+rVV10", "starting_structure": "a measured one from the Crystallography Open Database"}, "ground_state": {"method": "r²SCAN+rVV10", "program": "dft", "energy_above_hull_meV_per_atom": 200, "magnetic_order": "none"}, "notes_on_the_results": {"notes": ["Every transition is moved up by 0.79 eV, which makes the least direct gap 4.04 eV, as in HSE06. The band gap in HSE06 is 3.95 eV, and without phonons nothing is absorbed between the two.", "The transition across r²SCAN+rVV10's least direct gap, at the zone-boundary point k = (0.5, −0.5, 0.5), is weak: its Kane energy 2|p|²/m is 0.29 eV, as a mean over polarisations. The first transition at that point whose mean Kane energy is 1 eV or more lies 0.53 eV higher. But absorption is strong just above that gap, so the transition across the least direct gap doesn't describe the edge.", "Some polarisation reaches 1 per μm at 4.04 eV, and at 4.67 eV all of them do, a spread of 0.63 eV. The first polarisation lies at 57° from a and the last at 29° from a, 79° apart.", "Up to 11 eV, the mean ε₂, smoothed by 0.1 eV, has 5 peaks, of which the lowest in energy and the most prominent are 2.7 at 4.9 eV, 2.2 at 6.5 eV, 1.9 at 7.0 eV and 1.4 at 8.7 eV.", "The remaining notes are on the crystal's structure and ground state.", "The crystal's relaxation moved far from the starting structure.", "Its volume ends 6% smaller than in the measured structure from which it began. The calculation leaves out thermal and zero-point expansion."]}, "run_times": {"this_property": ["HSE06 single point with band energies (53 atoms, 12 k-points, bands at 6 k-points): 27 s on 16 vCPUs (AMD EPYC).", "r²SCAN+rVV10 single point with independent-particle optics (53 atoms, 48 k-points, 218 bands, k·p interpolation between the k-points): 52 s on 16 vCPUs (AMD EPYC).", "r²SCAN+rVV10 single point with independent-particle optics (53 atoms, 48 k-points, 1 k-point for the optics, 74 empty bands): 25 s on 16 vCPUs (AMD EPYC).", "Together these used 28 vCPU-minutes."]}}